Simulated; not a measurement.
{"formula": "Sr2GeSb2", "space_group": "P2_1/c", "property": "spin–orbit splittings at the band edges", "method": {"name": "r²SCAN with spin–orbit coupling", "program": "dft", "known_error": "In our tests on 11 semiconductors with no atom heavier than tellurium, r²SCAN's split-off energies were typically 5% under the measured ones (in Carrier and Wei, arXiv:cond-mat/0403409), while its gaps are usually too narrow, and its spin splittings have had only one test against measurement (Sakano et al., arXiv:1205.3005)."}, "notes": ["The bands, and so the gap, were made self-consistent with spin–orbit coupling, with no atom moved.", "The crystal has an inversion, which with time reversal keeps every level twofold, so no band's spins are split.", "Coordinates of k are in the reciprocal axes of the conventional cell."], "caution": "The crystal's structure or ground state is in some doubt; see the notes after the results.", "structure": {"cell": {"a": 8.881, "b": 9.68, "c": 7.779, "beta": 105.75}, "sites": [["Sr", "4e", -0.0115, 0.1348, 0.2439], ["Sr", "4e", 0.4838, 0.6622, 0.1116], ["Ge", "4e", 0.3661, 0.0411, 0.9813], ["Sb", "4e", 0.2356, 0.6045, 0.6838], ["Sb", "4e", 0.243, 0.1142, 0.6519]], "relaxed_in": "r²SCAN+rVV10", "starting_structure": "a guess, made by putting other elements into a known structure and scaling its cell"}, "values": {"r²SCAN_gap_without_the_coupling_eV": 0.49, "r²SCAN_gap_with_the_coupling_eV": 0.43, "valence_top_at": "Γ", "conduction_bottom_at": "near k = (0.22, 0, 0.41)", "valence_spin_splitting_meV": 0, "valence_spin_splitting_coefficient_α_eV_Å": 0, "conduction_spin_splitting_meV": 0, "conduction_spin_splitting_coefficient_α_eV_Å": 0}, "ground_state": {"method": "r²SCAN+rVV10", "program": "dft", "energy_above_hull_meV_per_atom": 36, "magnetic_order": "none"}, "notes_on_the_results": {"notes": ["Without the coupling, neither edge is a threefold level that lies clear of the other bands, so no split-off energy is given.", "The remaining notes are on the crystal's structure and ground state.", "In r²SCAN+rVV10, a gap as narrow as this crystal's is often half the real one, or less."]}, "run_times": {"this_property": ["r²SCAN single point (20 atoms, 16 k-points): 22 s on 4 vCPUs (AMD EPYC).", "r²SCAN single point (20 atoms, 72 k-points): 13 s on 16 vCPUs (AMD EPYC).", "r²SCAN single point with band energies, 3 runs (20 atoms, 36 k-points): from 14 s (bands at 22 k-points) to 35 s (bands at 99 k-points) on 16 vCPUs (AMD EPYC), summing to 67 s.", "r²SCAN+SOC single point with band energies (20 atoms, 24 k-points, with a search for the band edges over many further k-points): 34 s on 16 vCPUs (AMD EPYC).", "Together these used 32 vCPU-minutes."]}}